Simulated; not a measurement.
{"formula": "Rb4Mg3SnCl12", "space_group": "Im-3m", "property": "effective masses", "method": {"name": "r²SCAN+rVV10 without spin–orbit coupling or phonons, as the bare bands' conductivity masses, averaged over each edge's carriers at 300 K", "program": "The DFT code and BoltzTraP2 26.3.1", "known_error": "In our tests against HSE06 with spin–orbit coupling, r²SCAN's mean masses were 8% off for the electrons of 12 semiconductors and 13% off for the holes of nine, which were mostly too light."}, "notes": ["The distance to the next band is the least at one k-point, among the states within 0.1 eV of the edge.", "Spin–orbit coupling on its heavy atoms can change the masses markedly.", "The calculated cell is nearly 4 copies of a smaller one. That folds the bands, so the next band can be the same one, brought from another wavevector.", "The remaining notes are on the crystal's structure and ground state.", "The gap of a halide in r²SCAN+rVV10 is typically 25 to 35% too narrow, by our tests.", "With spin–orbit coupling a gap in r²SCAN+rVV10 is usually too narrow, so it needn't be nearer the real one than the gap without."], "structure": {"cell": {"a": 10.226}, "sites": [["Rb", "8c", 0.25, 0.25, 0.25], ["Mg", "6b", 0, 0.5, 0.5], ["Sn", "2a", 0, 0, 0], ["Cl", "12d", 0.25, 0, 0.5], ["Cl", "12e", 0.2654, 0, 0]], "relaxed_in": "r²SCAN+rVV10", "starting_structure": "a calculated one from the Alexandria database"}, "values": {"electron_mass_mₑ": 1.7, "electron_density_of_states_mass_mₑ": 5.8, "effective_density_of_conduction_states_at_300_K_per_cm3": 3.5e+20, "distance_to_the_next_conduction_band_eV": 0.0, "hole_mass_mₑ": 2.7, "hole_density_of_states_mass_mₑ": 2.6, "effective_density_of_valence_states_at_300_K_per_cm3": 1.1e+20, "distance_to_the_next_valence_band_eV": 1.13}, "ground_state": {"method": "r²SCAN+rVV10", "program": "dft", "energy_above_hull_meV_per_atom": 33, "magnetic_order": "none"}, "run_times": {"this_property": ["r²SCAN+rVV10 single point with band energies (20 atoms, 3×3×3 k-mesh, bands at 10 k-points): 23 s on 4 vCPUs (Intel Xeon).", "r²SCAN+rVV10 single point with band energies, 5 runs (20 atoms, 3×3×3 k-mesh): from 10 s (bands at 12 k-points) to 81 s (bands at 320 k-points) on 16 vCPUs (Intel Xeon), summing to 2.7 min.", "BoltzTraP2, band interpolation and Boltzmann transport (20 atoms, 4 bands, 213 irreducible k-points): 4 s on 4 vCPUs (AMD EPYC).", "Together these used 45 vCPU-minutes."]}}